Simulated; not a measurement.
{"material": "amorphous Si₃₀Ge₂₉Se₂₂S₁₉", "family": "selector and phase-change alloys", "design": {"base": "Si", "second": "S", "second_percent": 19, "third": "Se", "third_percent": 22, "fourth": "Ge", "fourth_percent": 29}, "nominal_atomic_percent": {"Ge": 29.0, "S": 19.0, "Se": 22.0, "Si": 30.0}, "method": "One cell of this glass, which learned potentials quenched from the melt and DFT then relaxed. One cell's values scatter about the glass's. The melts were cooled under a load, which was chosen to bring six trial glasses near their measured densities. So fast a quench leaves more disorder than a real glass has, and the composition may really crystallise or unmix. VASP then calculated the cells in r²SCAN+rVV10 at one k-point, without spin. A cell counts as relaxed if no force is over 0.15 eV/Å. A learned potential proposes how the ions follow a strain or a field, and directions in which it slides are pinned. That can leave one cell's modulus a fifth too high. The moduli are Voigt's averages, an upper bound. Neighbours are counted within 0.4 Å of the sum of their covalent radii but not across four-membered rings, and their means are over the atoms. The mean bond length averages each kind of bond's median. The formation energy is from the elements' crystals and molecules, whose runs had their own cutoff and k-meshes, with no correction. The electrons' responses are plain r²SCAN's. The spectrum is of independent electrons on a finer mesh, with the empty bands raised by HSE06's shift. Tauc's line is fitted where α is 100,000 to 400,000 per cm. The index is at 1550 nm, from that spectrum alone. The index leaves out the defects' absorption, below the Tauc gap or under 0.25 eV in r²SCAN. A nearly gapless cell's index can be a fifth from the others'.", "check_against_measurements": {"summary": "Against measurements on chalcogenide films and glasses, this method's mean error, and its root-mean-square error in a change, were: density 3% low and 4% (32 cases, and 1 with no value); Young's modulus 14% low and 20% (32 cases); index 7% high and 11% (18 cases); dielectric constant κ 4% high and 24% (8 cases, and 2 with no value); Tauc gap 22% low and 29% (27 cases). Over amorphous materials of all sorts, they were 1% high and 2% for 50 bond lengths, and 1% high and 13% for 53 coordination numbers. Between like materials the Tauc gap did no better than predicting no change. There were too few cases to judge dielectric constant κ. No formation energy or thermal conductivity was compared.", "properties": {"density": {"bar": "met", "least_change_taken_as_resolved": "10%"}, "Young's modulus": {"bar": "missed, with an error in a change of 20%, against a bar of 13% and 44% for predicting no change", "least_change_taken_as_resolved": "22%"}, "refractive index": {"bar": "missed, with an error in a change of 11%, against a bar of 3.5% and 22% for predicting no change", "least_change_taken_as_resolved": "13%"}, "mean bond length": {"bar": "missed, with an error in a change of 2.7% among films, against a bar of 2% and 22% for predicting no change", "least_change_taken_as_resolved": "4%"}, "mean coordination number": {"bar": "missed, with an error in a change of 13% (15% among films), against a bar of 10% and 69% for predicting no change", "least_change_taken_as_resolved": "17%"}}, "failed": {"Tauc gap, between like materials": "an error in a change of 29%, against a bar of 9% and 24% for predicting no change"}}, "atoms_in_the_cell": {"Ge": 29, "S": 19, "Se": 22, "Si": 30}, "density_g_per_cm3": 3.558, "youngs_modulus_gpa": 43.02, "mean_coordination": 3.16, "mean_bond_length_angstrom": 2.347, "formation_energy_ev_per_atom": -0.163, "bulk_modulus_gpa": 27.163, "shear_modulus_gpa": 17.402, "failures": [], "structure_from_the_learned_potential": {"cubic_cell_side_angstrom": 13.549, "positions_angstrom": {"Ge": [[6.176, 5.974, 6.407], [8.168, 5.095, 3.539], [0.904, 3.654, 12.852], [11.981, 7.921, 8.131], [2.448, 0.362, 5.56], [3.253, 3.089, 13.203], [3.154, 2.722, 5.548], [0.67, 12.803, 4.293], [5.99, 12.657, 1.111], [2.36, 12.934, 7.844], [4.185, 5.671, 8.293], [2.865, 3.778, 3.34], [8.226, 7.347, 6.767], [3.716, 1.183, 11.618], [10.239, 13.517, 9.818], [7.223, 3.904, 5.645], [0.47, 11.547, 8.675], [11.059, 3.532, 8.677], [9.686, 10.055, 1.652], [11.595, 11.966, 8.178], [11.092, 7.867, 1.695], [12.678, 1.926, 12.707], [0.482, 12.454, 10.977], [1.459, 0.12, 0.938], [0.651, 9.044, 8.564], [3.093, 1.313, 9.265], [4.713, 0.83, 2.399], [0.662, 4.903, 3.127], [6.798, 9.536, 5.093]], "S": [[7.656, 11.161, 6.394], [2.173, 4.12, 7.188], [12.187, 4.447, 6.933], [6.543, 4.812, 12.688], [2.24, 8.185, 7.144], [6.448, 0.545, 9.144], [5.571, 10.572, 1.787], [12.825, 0.471, 0.848], [3.505, 9.39, 4.193], [1.22, 8.389, 0.815], [5.427, 4.034, 9.464], [8.006, 7.898, 12.31], [5.578, 7.447, 10.259], [10.541, 1.075, 3.283], [8.885, 9.236, 3.743], [13.102, 1.922, 8.881], [8.195, 13.077, 1.45], [11.43, 11.19, 3.29], [13.405, 2.916, 3.892]], "Se": [[6.441, 12.086, 12.176], [12.311, 5.306, 10.561], [6.282, 0.301, 5.602], [6.388, 2.566, 2.52], [9.082, 2.832, 6.755], [11.106, 0.018, 6.403], [0.534, 10.75, 5.587], [4.446, 7.254, 0.138], [10.201, 12.297, 12.06], [13.164, 10.907, 12.62], [5.902, 6.305, 3.772], [7.946, 10.067, 9.586], [10.564, 2.888, 13.211], [3.369, 10.841, 12.591], [2.524, 6.247, 10.721], [8.772, 6.334, 8.965], [0.153, 6.765, 4.573], [7.716, 1.807, 12.238], [11.232, 8.817, 10.378], [1.724, 11.845, 2.391], [9.694, 5.976, 1.081], [4.045, 11.231, 7.367]], "Si": [[10.844, 9.62, 4.745], [11.3, 3.103, 3.564], [4.752, 4.954, 0.317], [4.471, 13.087, 4.439], [10.545, 4.194, 5.602], [2.655, 9.953, 6.069], [6.146, 6.856, 12.252], [11.183, 4.238, 1.392], [5.035, 4.452, 2.589], [12.946, 7.324, 0.274], [11.772, 13.169, 4.301], [0.928, 4.601, 10.691], [1.206, 8.161, 10.73], [1.473, 3.021, 8.979], [11.537, 7.464, 4.043], [12.43, 0.689, 10.653], [5.101, 10.839, 3.889], [5.149, 2.169, 8.475], [10.942, 9.888, 7.106], [2.366, 12.906, 12.385], [8.398, 13.274, 12.89], [12.665, 7.449, 11.445], [7.709, 7.916, 10.179], [1.448, 9.574, 12.588], [2.789, 1.975, 1.69], [5.486, 2.361, 6.172], [6.019, 0.678, 11.223], [8.674, 9.656, 7.46], [9.681, 6.302, 5.049], [13.323, 5.096, 0.886]]}}, "structure_relaxed_by_dft": {"cubic_cell_side_angstrom": 13.521, "positions_angstrom": {"Ge": [[6.823, 6.014, 7.45], [8.056, 4.931, 3.497], [0.839, 3.603, 12.776], [11.999, 7.802, 8.067], [2.495, 0.34, 5.54], [3.197, 3.043, 13.156], [3.08, 2.721, 5.572], [0.734, 12.752, 4.271], [5.952, 12.614, 1.081], [2.382, 12.914, 7.826], [4.596, 5.688, 8.619], [2.825, 3.736, 3.337], [7.998, 7.76, 6.226], [3.674, 1.166, 11.585], [10.235, 13.432, 9.716], [7.178, 4.18, 5.807], [0.534, 11.507, 8.661], [10.79, 3.444, 8.645], [9.962, 10.273, 1.52], [11.652, 11.911, 8.126], [11.108, 7.908, 1.611], [12.603, 1.853, 12.689], [0.484, 12.42, 10.936], [1.433, 0.07, 0.944], [0.656, 9.005, 8.564], [3.023, 1.359, 9.232], [4.68, 0.801, 2.39], [0.649, 4.897, 3.078], [7.062, 9.79, 4.998]], "S": [[7.887, 11.319, 6.407], [1.907, 4.023, 7.074], [12.02, 4.459, 7.001], [6.586, 4.842, 12.78], [2.304, 8.135, 7.192], [6.286, 0.393, 9.056], [5.642, 10.519, 1.846], [12.757, 0.365, 0.848], [3.646, 9.292, 4.298], [1.206, 8.402, 0.861], [5.604, 3.815, 9.753], [7.821, 8.07, 12.351], [5.516, 7.359, 10.287], [10.531, 1.094, 3.283], [8.904, 9.38, 3.53], [12.966, 1.839, 8.808], [8.162, 13.094, 1.391], [11.586, 11.147, 3.283], [13.316, 2.931, 3.86]], "Se": [[6.388, 12.037, 12.161], [12.171, 5.301, 10.58], [6.331, 0.495, 5.584], [6.36, 2.544, 2.481], [9.058, 2.773, 6.677], [11.145, 0.013, 6.371], [0.593, 10.642, 5.528], [4.311, 7.185, 0.155], [10.146, 12.228, 11.975], [13.118, 10.836, 12.543], [5.872, 6.179, 3.669], [7.819, 10.0, 9.504], [10.494, 2.846, 13.201], [3.374, 10.787, 12.554], [2.412, 6.183, 10.819], [8.681, 6.171, 9.095], [0.085, 6.76, 4.53], [7.703, 1.772, 12.045], [11.091, 8.719, 10.307], [1.803, 11.765, 2.388], [9.687, 6.055, 0.907], [4.092, 11.231, 7.406]], "Si": [[10.819, 9.6, 4.694], [11.222, 3.173, 3.543], [4.704, 4.88, 0.293], [4.562, 13.084, 4.473], [10.449, 4.281, 5.596], [2.706, 9.902, 6.129], [6.08, 6.846, 12.34], [11.111, 4.285, 1.352], [4.979, 4.419, 2.55], [12.948, 7.321, 0.243], [11.818, 13.194, 4.273], [0.81, 4.562, 10.611], [1.195, 8.126, 10.728], [1.324, 2.986, 8.88], [11.455, 7.431, 3.938], [12.398, 0.663, 10.605], [5.122, 10.803, 3.919], [5.136, 2.175, 8.5], [11.038, 9.837, 7.082], [2.347, 12.849, 12.356], [8.364, 13.239, 12.802], [12.603, 7.448, 11.407], [7.672, 7.871, 10.204], [1.449, 9.527, 12.573], [2.736, 1.924, 1.688], [5.427, 2.531, 6.211], [5.96, 0.627, 11.146], [8.783, 9.678, 7.446], [9.519, 6.349, 4.868], [13.28, 5.08, 0.845]]}}, "run_times": ["melt and quench on a learned NEP in LAMMPS, and an anneal on PET-MAD-S 1.6, 6 runs (100 atoms): 1,184 to 1,233 s each on 4 vCPUs (AMD EPYC).", "r²SCAN+rVV10 relaxation in VASP, 6 runs (100 atoms): 420 to 1,287 s each on 16 vCPUs (AMD EPYC, Intel Xeon).", "r²SCAN response to a field in VASP, 3 runs (100 atoms): 1,448 to 2,739 s each on 16 vCPUs (AMD EPYC).", "r²SCAN+rVV10 force constants in VASP, 3 runs (100 atoms): 621 to 1,490 s each on 16 vCPUs (AMD EPYC).", "r²SCAN+rVV10 elastic constants in VASP, 6 runs (100 atoms): 705 to 1,485 s each on 16 vCPUs (AMD EPYC, Intel Xeon).", "HSE06 levels in VASP, 4 runs (100 atoms): 106 to 162 s each on 16 vCPUs (AMD EPYC).", "r²SCAN optical spectrum in VASP, 4 runs (100 atoms): 403 to 511 s each on 16 vCPUs (AMD EPYC, Intel Xeon).", "r²SCAN response to a field in VASP, with no result: 120 s on 16 vCPUs (AMD EPYC)."]}